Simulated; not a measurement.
{"formula": "MnFe3Sn2(PO4)6", "space_group": "R3", "property": "magnetic ground state among collinear orders", "method": {"name": "r²SCAN+U (U = 1.7 eV on Mn and 2.5 eV on Fe)", "program": "dft", "known_error": "On oxides and halides with a U in our tests, it told rightly whether a magnet has a net moment or is an antiferromagnet in 158 of 184, missed measured ordered moments by 0.3 μB on average, and gave an order to 10 of 11 that really have none. Its competing phases and elements may have used any of our builds. Put on one zero, their energies agreed within 0.13 meV per atom in nine of ten, but about one magnetic run in fifty ended in another state."}, "notes": ["The moments are spins alone, and a site's is that within a sphere whose radius is about 0.4 of its atom's shortest bond.", "A label such as Fe1 counts that element's sites, in the structure's order.", "The values with spin–orbit coupling rest on a further run, with no atom moved and the spins started along c. All the others leave it out.", "In our tests on oxides, the gap in r²SCAN with a U missed measured ones by 0.5 eV on average, and was about as often too wide as too narrow."], "caution": "Some of these results are doubtful; see the notes after them.", "values": {"magnetic_order": "ferrimagnetic", "kind_of_order_is_decided_in_this_method": true, "net_moment_μB_per_formula_unit": 1.0, "magnetisation_T": 0.026, "site_moments_μB": {"Mn": 4.12, "Fe1": 3.95, "Fe2": -3.93, "Fe3": -3.45, "O1": 0.1, "O4": 0.04, "O6": -0.09, "O7": -0.04}, "with_spin_orbit": {"sizes_of_spin_moments_μB": {"Mn": 4.12, "Fe": {"from": 3.45, "to": 3.95}}, "net_spin_moment_μB_per_formula_unit": 1.0}, "without_it_on_the_same_k_points": {"sizes_of_spin_moments_μB": {"Mn": 4.12, "Fe": {"from": 3.45, "to": 3.95}}, "net_spin_moment_μB_per_formula_unit": 1.0}, "list_of_orders": [{"order": "the ground state's order (spins opposed in none of the Fe1–Mn pairs at 3.89 Å, all of the Fe3–Mn pairs at 5.06 Å and all of the Fe1–Fe2 pairs at 5.06 Å)", "energy_meV_per_magnetic_atom": -10.6}, {"order": "spins opposed in all of the Fe1–Mn pairs at 3.89 Å, none of the Fe3–Mn pairs at 5.06 Å and none of the Fe1–Fe2 pairs at 5.06 Å", "energy_meV_per_magnetic_atom": -8.0}, {"order": "Fe opposed to Mn (spins opposed in all of the Fe1–Mn pairs at 3.89 Å, all of the Fe3–Mn pairs at 5.06 Å and none of the Fe1–Fe2 pairs at 5.06 Å)", "energy_meV_per_magnetic_atom": -8.0}, {"order": "parallel spins", "energy_meV_per_magnetic_atom": 0}]}, "structure": {"cell": {"a": 8.715, "c": 20.183}, "sites": [["Mn", "3a", 0, 0, 0.0032], ["Fe", "3a", 0, 0, 0.1959], ["Fe", "3a", 0, 0, 0.5026], ["Fe", "3a", 0, 0, 0.6955], ["Sn", "3a", 0, 0, 0.3492], ["Sn", "3a", 0, 0, 0.8482], ["P", "9b", 0.0278, 0.3633, 0.7636], ["P", "9b", 0.0317, 0.6689, 0.2665], ["O", "9b", 0.0179, 0.2049, 0.1555], ["O", "9b", 0.0045, 0.7841, 0.6641], ["O", "9b", 0.0036, 0.1768, 0.7788], ["O", "9b", 0.0001, 0.8325, 0.2738], ["O", "9b", 0.1108, 0.4413, 0.6985], ["O", "9b", 0.147, 0.6897, 0.2071], ["O", "9b", 0.1659, 0.5005, 0.0912], ["O", "9b", 0.16, 0.6721, 0.5841]], "relaxed_in": "r²SCAN+U (U = 1.7 eV on Mn and 2.5 eV on Fe)", "starting_structure": "a calculated one from the Materials Project"}, "ground_state": {"method": "r²SCAN+U", "program": "dft", "energy_above_hull_meV_per_atom": 88}, "notes_on_the_results": {"notes": ["By their coarse meshes of k-points, the list's energies can be several meV off.", "Spins are parallel out to 3.89 Å, and opposed in all of the Fe3–Mn pairs at 5.06 Å and in all of the Fe1–Fe2 pairs at 5.06 Å.", "This is the lowest state found from 33 collinear starts. The list's distances and energies, per Mn or Fe atom, are from rougher runs with fewer k-points, on the structure relaxed from parallel spins. With the full k-points, and relaxed only where that promised a gain, this state lies 10.6 meV per Mn or Fe atom below parallel spins. Relaxing this order promised next to no gain, so its structure is the one to which the parallel start relaxed. The list leaves out further states, from −7.2 up.", "The electrons with a U may settle in several states, and this is the lowest that a search found in this cell."]}}